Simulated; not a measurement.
{"formula": "BiSbSeBr", "space_group": "R-3m", "property": "Bader charges", "method": {"name": "r²SCAN+rVV10, with Bader's analysis of the density", "program": "our DFT code", "known_error": "In our tests on over 100 crystals, our DFT code's and VASP's mean charges of an element differed by 0.01 e in the median, and by about 0.3 e at most, in perchlorates, where our DFT code's match a calculation with all the electrons."}, "notes": ["A Bader charge is not an oxidation state: in a salt it's usually smaller, and in an alloy it also counts how the atoms share the space.", "Our own script averages the atoms' charges, and gives any maximum of the density on a bond between two like atoms of a non-metal or metalloid to those atoms.", "The values leave out spin–orbit coupling.", "The remaining notes are on the crystal's structure and ground state.", "Without spin–orbit coupling, the gap in r²SCAN+rVV10 of a compound of Pb, Bi or Po can be far wider than the real one, as it is in PbTe and Bi₂Te₃.", "With spin–orbit coupling a gap in r²SCAN+rVV10 is usually too narrow, so it needn't be nearer the real one than the gap without."], "values": {"mean_charges_e": {"Bi": 1.21, "Sb": 0.04, "Se": -0.68, "Br": -0.57}, "mean_basin_volumes_Å3": {"Bi": 23.9, "Sb": 36.3, "Se": 33.9, "Br": 35.9}}, "structure": {"cell": {"a": 4.136, "c": 52.639}, "sites": [["Bi", "6c", 0, 0, 0.0565], ["Sb", "6c", 0, 0, 0.1818], ["Se", "6c", 0, 0, 0.3061], ["Br", "6c", 0, 0, 0.4263]], "relaxed_in": "r²SCAN+rVV10", "starting_structure": "a calculated one, made by putting other elements into a structure from the Materials Project or the Crystallography Open Database and relaxing it with the learned potential PET-OMat"}, "ground_state": {"method": "r²SCAN+rVV10", "program": "our DFT code", "energy_above_hull_meV_per_atom": 24, "magnetic_order": "none"}, "notes_on_the_results": {"notes": ["The remaining notes are on the crystal's structure and ground state.", "Spin–orbit coupling takes the ground state's density of states at the Fermi level from 0.00 to 0.13 per eV per atom."]}, "run_times": {"this_property": ["Our DFT code, r²SCAN+rVV10 single point with Bader charges (8 atoms, 196 k-points): 37 s on 4 vCPUs (Intel Xeon)."]}}